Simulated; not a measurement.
{"formula": "ZnSnSb2", "space_group": "P-4m2", "property": "band gap", "method": {"name": "HSE06, without phonons or spin–orbit coupling, but for the values that name the coupling", "program": "dft"}, "notes": ["The change that spin–orbit coupling makes to the gap is from HSE06 made self-consistent with it.", "In our tests on 16 gaps under 4 eV, HSE06 with the coupling was 0.2 eV narrower than measured on average, and it can be 1 eV narrower in an ionic crystal."], "caution": "Some of these results are doubtful; see the notes after them.", "structure": {"cell": {"a": 4.46, "c": 6.243}, "sites": [["Zn", "1a", 0, 0, 0], ["Sn", "1c", 0.5, 0.5, 0.5], ["Sb", "2g", 0, 0.5, 0.2222]], "relaxed_in": "r²SCAN+rVV10", "starting_structure": "a calculated one from the Materials Project"}, "values": {"band_gap_eV": 0.15, "gap_type": "indirect", "valence_top_at": "Γ", "conduction_bottom_at": "R", "least_direct_gap_eV": 0.28, "least_direct_gap_at": "Γ", "band_gap_with_spin_orbit_eV": 0.0}, "measured": ["Measured on ZnSnSb2 (chalcopyrite, I-42d): band gap 0.4 eV (298 K).", "Measured on ZnSnSb2 (I-42d): band gap 0.4 eV.", "Measured on ZnSnSb2 (chalcopyrite, I-42d): band gap 0.4 eV."], "ground_state": {"method": "r²SCAN+rVV10", "program": "dft", "energy_above_hull_meV_per_atom": 0, "band_gap_eV": 0.0, "band_gap_with_spin_orbit_eV": 0.0, "magnetic_order": "none"}, "notes_on_the_results": {"notes": ["With the coupling, any gap is under 0.05 eV.", "The remaining notes are on the crystal's structure and ground state.", "The ground state's bands, in r²SCAN+rVV10, touch or overlap only slightly, and that functional can close a real gap."], "on_the_method": {"known_error": "In our tests on 27 semiconductors to which it gave under 1 eV, HSE06 missed the measured gap by 0.2 eV on average."}}, "run_times": {"this_property": ["HSE06 single point (4 atoms, 108 k-points): 8 s on 16 vCPUs (AMD EPYC).", "HSE06 single point with band energies, 3 runs (4 atoms, 108 k-points, bands at 3 k-points): 19 to 21 s each on 16 vCPUs (AMD EPYC), summing to 59 s.", "HSE06+SOC single point with band energies (4 atoms, 108 k-points, bands at 1 k-point): 2.4 min on 16 vCPUs (AMD EPYC).", "Together these used 56 vCPU-minutes."]}}